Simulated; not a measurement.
{"formula": "FeI2Br", "space_group": "Imm2", "property": "Bader charges", "method": {"name": "r²SCAN+U+rVV10 (U = 2.5 eV on Fe), with Bader's analysis of the density", "program": "our DFT code", "known_error": "In our tests on over 100 crystals, our DFT code's and VASP's mean charges of an element differed by 0.01 e in the median, and by about 0.3 e at most, in perchlorates, where our DFT code's match a calculation with all the electrons."}, "notes": ["A Bader charge is not an oxidation state: in a salt it's usually smaller, and in an alloy it also counts how the atoms share the space.", "Our own script averages the atoms' charges, and gives any maximum of the density on a bond between two like atoms of a non-metal or metalloid to those atoms.", "The values leave out spin–orbit coupling.", "The remaining notes are on the crystal's structure and ground state.", "A non-collinear magnetic order, of which none was calculated, may be lower.", "In our tests on five chlorides and bromides, the gap in r²SCAN with a U was up to 1.5 eV too narrow.", "r²SCAN+U+rVV10 can choose the wrong magnetic order, or give one to a crystal that really has none."], "structure": {"cell": {"a": 3.826, "b": 11.732, "c": 6.095}, "sites": [["Fe", "2a", 0, 0, 0], ["I", "4d", 0, 0.3416, 0.3919], ["Br", "2a", 0, 0, 0.3795]], "relaxed_in": "r²SCAN+U+rVV10 (U = 2.5 eV on Fe)", "starting_structure": "a calculated one from the Alexandria database"}, "values": {"mean_charges_e": {"Fe": 1.24, "I": -0.37, "Br": -0.5}, "mean_basin_volumes_Å3": {"Fe": 12.5, "I": 43.3, "Br": 37.6}}, "ground_state": {"method": "r²SCAN+U+rVV10", "program": "our DFT code", "energy_above_hull_meV_per_atom": 137, "magnetic_order": "antiferromagnetic"}, "run_times": {"this_property": ["Our DFT code, r²SCAN+U+rVV10 single point with Bader charges (8 atoms, 150 k-points, spin-polarised): 46 s on 16 vCPUs (Intel Xeon)."]}}